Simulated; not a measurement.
{"fragment": "HI", "formula": "HI", "covered_by": "H*, 28 in the cell, or 19.2 a nm²", "face": "θ-CuAl₂(001)", "about": "Part of a network of reactions for the thermal atomic layer deposition of CuAl2 on itself. The slab was cut from the crystal at rev-vdW-DF2's lattice (a = 6.044, c = 4.870 Å), and is 7.1 Å thick, with its lowest 55% of atoms held and Al outermost. In rev-vdW-DF2 it had the lowest surface energy of 29 endings of 9 low-index faces that aren't polar, each in its smallest cell, at chemical potentials midway between those of the film's equilibria with its two neighbouring solids. In rev-vdW-DF2's tests of this slab with Cl, CO and an adatom, a finer k-mesh than the energies' moved an energy of adsorption by up to 0.07 eV (5.8%), a wider cell (where the site was the same) by 0.02 eV (1.8%), and more held layers by 0.10 eV (8.0%), where the percentages are of those energies' mean size. The film is taken to be this form of the crystal, though it may grow in another, or be amorphous.", "method": "Plane-wave PAW DFT in our DFT code. rev-vdW-DF2 made the structures and vibrations, from starts that learned potentials proposed, and r²SCAN+rVV10, optB88-vdW and RPBE are single points on those structures. optB88-vdW is close kin to rev-vdW-DF2, so their agreement shows little. RPBE has no dispersion, so it binds large fragments too weakly, to the slab and to each other. A star marks what is adsorbed. Energies are electronic, with no zero-point energy unless they say so. PET-MAD ran with D3 dispersion. The slab is Al64Cu24, with its lowest 48 atoms held, in a cell of 1.46 nm² by 25 Å, with a dipole correction. Its k-mesh is 3×3 for structures and 3×3 for energies, which are extrapolated from a Gaussian smearing of 0.2 eV. Each energy had a search for lower electronic states. rev-vdW-DF2's also tested for a magnet, and the other methods have spin only where it found one. In a bond or a structure the slab's atoms are marked (s) and the layer's (l), and z is from the slab's highest atom under the layer alone. Atoms count as bonded within 1.22 times the sum of their covalent radii plus 0.1 Å, and hollows of different stacking aren't told apart. Wavenumbers are with the slab held still, so by the reduced mass the stretch of a bond to one of its atoms is too low, by up to about half where that atom is much the lighter. The layer is held still too, so the stretch of a heavy atom's bond to one of its light atoms can be several times too low. The layer's copies are spectators, and whatever the equation names is added to them. Every structure has that same count, which stay whole on the slab but are arranged anew, and its energy is taken against the layer alone, as its own search arranged it, which needn't be the lowest way. What is added can squeeze the spectators into the rest of a small cell, which can cost more than on a wide face at this coverage. Only a metal atom that is added, bare or in a complex, may bond to spectators, and not if one of its ligands is their like. Any other bond to one counts as another species, and so as another step. Whether such a layer would form, or last at a process's temperature, isn't tested here.", "the_layer_alone_in_rev-vdW-DF2": {"copies_by_their_bonds": {"H to 1 Al": 16, "H to 2 Al": 12}, "copies_under_a_slab_atom": 4}, "known_errors": ["Against 9 binding energies of H, O and small molecules on Ru, Rh and Ir, derived from measurements, the mean absolute error was 0.33 eV (29% of the mean size) in rev-vdW-DF2, 0.49 (43%) in r²SCAN+rVV10, 0.33 (29%) in optB88-vdW and 0.29 (25%) in RPBE. In rev-vdW-DF2, all of them were too strong. RPBE's error is mostly that of NH₃ and two alkanes, which it binds too weakly or not at all. In rev-vdW-DF2, 7 differences between them of over 0.2 eV (0.61 on average) were 25% off, and 100% had the right sign. So rev-vdW-DF2 missed our pass mark (0.2 eV and 25%, with differences under 50% off and 85% right in sign). Trends between faces are barely tested. No measured case had a halogen, a precursor or a large ligand, or was on Mo or a compound.", "That check is of clean faces. Among spectators only two values were checked, water's binding among O on Ru and CO's barrier to burning among O on Rh (with 0.44 of a layer, against the measured 0.5), and the mean absolute error was 0.18 eV (20% of the mean size) in rev-vdW-DF2, 0.33 (37%) in r²SCAN+rVV10, 0.18 (21%) in optB88-vdW and 0.27 (30%) in RPBE. These are too few for a pass.", "A lower arrangement may exist. A fragment that is no step's reactant has seldom had such a start.", "Of 161 random states and tops on covered faces, a search twice as long from another seed found one lower by over 0.1 eV for 29 (18%), by 1.12 eV at most, and only a higher one for 25. It found one for 1 of the 2 that had none.", "In 14 random cases with no spin in the narrower cells, VASP's r²SCAN+rVV10 gave the saddles' heights over their two ends within 0.008 eV of this program's on average (1.0% of their mean size), and 0.04 eV at worst."], "search": "The learned potential PET-MAD relaxed 120 starts, and then 96 changes to the lowest. Some were set aside, as it broke up (43 starts); it bonded to a spectator (37 starts); a spectator rose out of contact with the slab (11 starts); one of the slab's atoms left its site (5 starts); two spectators came within bonding distance (1 start). Another learned potential relaxed the lowest again. DFT relaxed 5 of the proposed structures.", "reaction": "HI(g) → HI*", "its_energy_eV": {"covered": {"rev-vdW-DF2": -0.21, "r²SCAN+rVV10": -0.25, "optB88-vdW": -0.27, "RPBE": 0.1, "range": "0.37 eV, 178% of their mean size (0.06 eV without RPBE)", "signs": "differ, but only by RPBE's"}, "clean": {"rev-vdW-DF2": -0.33, "r²SCAN+rVV10": -0.31, "optB88-vdW": -0.36, "RPBE": 0.0}}, "rise_from_the_clean_face_eV": {"rev-vdW-DF2": 0.13, "r²SCAN+rVV10": 0.06, "optB88-vdW": 0.09, "RPBE": 0.1, "range": "0.07 eV, of values near zero (0.07 eV without RPBE)", "signs": "agree"}, "in_rev-vdW-DF2": {"bonded": "it lies clear of the slab", "bonded_on_the_clean_face": "no bond to the slab", "bonds_to_the_slab_Å": "none, and the nearest contact is 3.54 Å", "own_bonds_Å": {"I1–H2": 1.63}, "bader_charge_e": 0.01, "bader_charges_e": {"I1": 0.06, "H2": -0.04}, "work_function_eV": {"the_layer_alone": 5.97, "with_it": 5.85}, "wavenumbers_cm-1": "11 15 28 162 198 2169", "to_the_nearest_spectators_Å": ["H2–H(l) 2.23", "I1–H(l) 3.35", "I1–H(l) 3.39"], "structure_Å": "I1 0.00 0.00 4.03; H2 0.87 1.03 3.10; H(l) 1.99 2.10 1.51; H(l) 2.00 -0.84 1.47; H(l) -1.46 -0.86 1.09"}, "doubts": ["Some of these results are doubtful; see the notes after them."], "notes_on_the_results": {"doubts": ["HI*, with the layer, moves an atom of the slab by about 1.1 Å, so it doesn't simply lie on the face as that was cut.", "In rev-vdW-DF2 1 of 5 starts of HI* on the clean face didn't stay as they were. The lowest of those became H* + I*, 1.44 eV below the given state, which may be short-lived."]}, "run_times": ["a search for a fragment's layers with the learned potential PET-MAD (123 atoms): 1,637 s on 16 vCPUs (AMD EPYC).", "anneals by molecular dynamics, and relaxations with a learned potential, and not DFT (116 atoms): 111 s on one shared H100.", "relaxations with a learned potential, and not DFT, 2 runs (116 to 118 atoms): 1 to 2 s each on one shared H100.", "rev-vdW-DF2 relaxation of a slab in our DFT code, 10 runs (116 to 118 atoms): 55 to 263 s each on 16 vCPUs (AMD EPYC, Intel Xeon).", "rev-vdW-DF2 single point on a slab in our DFT code, with a search for lower electronic states, 4 runs (116 to 118 atoms): 70 to 624 s each on 16 vCPUs (AMD EPYC, Intel Xeon).", "a search for a fragment's poses with the learned potential PET-MAD (90 atoms): 106 s on 16 vCPUs (AMD EPYC).", "a search for a fragment's poses among spectators with the learned potential PET-MAD (118 atoms): 1,373 s on 16 vCPUs (Intel Xeon).", "r²SCAN+rVV10 single point on a slab in our DFT code, with a search for lower electronic states, 2 runs (116 to 118 atoms): 150 to 420 s each on 16 vCPUs (AMD EPYC, Intel Xeon).", "optB88-vdW single point on a slab in our DFT code, with a search for lower electronic states, 2 runs (116 to 118 atoms): 83 to 141 s each on 16 vCPUs (Intel Xeon).", "RPBE single point on a slab in our DFT code, with a search for lower electronic states, 2 runs (116 to 118 atoms): 53 to 79 s each on 16 vCPUs (AMD EPYC, Intel Xeon).", "rev-vdW-DF2 force constants of an adsorbate by finite differences in our DFT code (118 atoms): 268 s on 16 vCPUs (AMD EPYC)."]}